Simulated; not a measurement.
{"film": "NiSi2", "face": "NiSi₂(111)", "precursor": "Ni(CH2CHCH2)Cp", "co_reactants": ["Si2Cl6", "H2"], "abbreviations": {"CpH": "cyclopentadiene, C5H6", "Cp": "cyclopentadienyl, C5H5"}, "about": "A calculated cycle of thermal atomic layer deposition (ALD), in growth on one face of the film itself, so it says nothing of nucleation on another material. Its values are calculated, and use a measurement only where they say so. The precursor and the process may never have been tried, and volatility wasn't calculated. * marks an adsorbed species, (g) a gas and (s) a solid. Formulas show which atoms are joined, and no multiple bonds.", "caveat": "In rev-vdW-DF2's tests of this slab with Cl, CO and an adatom, a finer k-mesh than the energies' moved an energy of adsorption by up to 0.02 eV (2.5%), a wider cell (where the site was the same) by 0.009 eV (1.1%), and more held layers by 0.01 eV (1.2%), where the percentages are of those energies' mean size.", "series": ["Thermal ALD on NiSi₂(111) with Si2Cl6 and then H2, in which the metal's precursor changes", "Thermal ALD on NiSi₂(111) from Ni(CH2CHCH2)Cp, in which the co-reactant changes", "Thermal ALD from Ni(CH2CHCH2)Cp and Si2Cl6 and then H2, in which the film or its face changes"], "conditions": "Ni(CH2CHCH2)Cp at 10 Pa for 2 s, then Si2Cl6 at 100 Pa for 10 s, then H2 at 100 Pa for 10 s, each followed by 5 s in vacuum.", "method": {"slab": "The slab was cut from the crystal at rev-vdW-DF2's lattice (a = 5.437 Å), and is 10.9 Å thick, with its lowest 50% of atoms held and Si outermost. In rev-vdW-DF2 it had the lowest surface energy of 18 endings of 9 low-index faces that aren't polar, each in its smallest cell, at chemical potentials midway between those of the film's equilibria with its two neighbouring solids.", "dft": "Plane-wave PAW DFT in our DFT code. Each adsorbed fragment and each step was calculated alone on a slab about 11 to 14 Å wide. Learned potentials proposed poses and paths, and rev-vdW-DF2 gave the structures and the adsorbates' harmonic vibrations. r²SCAN+rVV10, optB88-vdW and RPBE are single points on those. optB88-vdW is close kin to rev-vdW-DF2, so their agreement shows little. RPBE has no dispersion, and can leave a molecule unbound on those structures, which acts as a false barrier to its landing, so its kinetics means little for bulky precursors.", "network": "The steps were listed by rule: the loss of each ligand, the scissions of small fragments, chosen transfers of H and of ligands, and the ways to volatile products. A step outside that list may be faster. A metal complex or silane that any of our cycles doses is taken only in the pose in which it lands, even where a step makes it on the face. Some have a form that is lower by 0.2 to about 2 eV, so such a step can be far too slow. A larger ligand breaks down only by the one or two routes that a rough search with the learned potential PET-MAD found easiest, and takes H in one order. That choice matters: for one Ru precursor, adding other cycles' carbon fragments cut the growth 7 to 600 times, and the precursor's own deposition thousands of times.", "rates": "Harmonic transition-state theory, on the adsorbates' own modes less a saddle's lowest, with those under 50 cm⁻¹ raised to that, and ideal gases with their full entropy. There's no tunnelling, and equivalent paths count once. Diffusion and a molecule's landing in its adsorbed state are assumed to have no barrier. An atom joins or leaves a solid, with no barrier, as a bare adatom. On a flat face a lone one usually lies well above the solid, so the last ligand may leave more easily at a real step or island. A metal atom can also do so with one of the face's O, as at a kink, and in a further run with one halogen. Either can give etching, which may or may not be real. Where DFT's layers of a compound film's own elements, or of Al or Zn, gather into islands, atoms also pass straight between those and the solids, which can speed etching as well as growth, though a step's values are a lone adatom's. Other atoms first have to leave theirs.", "simulation": "Our own mean-field rate equations, with 15 sites a nm² and nothing fitted to measurements, ran from the clean face for up to 100 cycles. Residues can go on building up for thousands, so even a growth that isn't marked as still changing may later fall, or stop. By-products never return, one with a metal, Si or B but no C or H leaves no faster than its vapour pressure in that functional allows (where it isn't also a reactant, and the calculated solids and 100 Pa of O2 can make it up; RPBE's is often many powers of ten above the others', and can give false etching), and the face keeps its structure. In a cycle, residues stay on top and block the face, and a solid that their chemical potentials favour is only noted. The precursor was also run by itself, on the steps that all its cycles on this face share, and once more with its metal's carbides, nitrides, oxides and phosphides free to grow and one atomic layer of the film within reach. Any carbon of its own can also become graphite, with no barrier, in a third such run, and in no other. In those three its own O, and its N except on a nitride, are crowded as its other fragments are. No other solid has a surface of its own, so the model can miss the growth of an oxide that ends a real window. The cycles ended sooner only where they repeated exactly, or were very slow to integrate. Any others are marked as still changing if their deposit varied by over 5% plus 0.005 atoms a nm² in the last 30, unless they swing. A swing's mean can depend on the time steps. The metal and each calculated compound of the film's two elements can grow, with no barrier to nucleation or to mixing, though a bare metal atom reaches a compound only through its pure solid, and one atomic layer of the earlier film can react in each cycle, or in the whole of a reactant's run by itself. Many windows rest on that depth. Si or B that nothing takes up stays adsorbed, so its dose limits itself by assumption. Bare foreign adatoms that are under 1e-20 a site name no solid, unless the face also holds islands of them, or bare carbon chains.", "crowding": "A fragment's binding weakens as in DFT's layers of it, or of one with the same two or more atoms other than H, and steeply beyond the densest, which a small cell can make too sharp for a large ligand. Any other, and NH3, is raised by the layer's spreading pressure times its van der Waals footprint, and if it's volatile by at most its binding. Any attraction in DFT's layers is left out, unless single atoms gather into islands. A gas with a calculated vapour pressure counts as volatile above 1e-4 Pa, a sharp switch that can itself start or stop the growth. Only this cycle's own layers lend their curves, so another cycle on this face may crowd the same fragment differently. A molecule that may lie on top of the layer takes almost no room, so one that evaporates slowly can pile up past a layer. A metal complex's saddle is raised as its reactants are, and any other by the mean of its two sides. There are no hydrogen bonds between unlike species, so NH3 and H2O are hindered too much. In 5678 of our rev-vdW-DF2 calculations of a fragment or a saddle in a layer of another, made after this rule was chosen, the mean rise was 0.52 eV, and 0.80 eV by this rule, whose mean error was 0.50 eV (77% of the rises' mean size). 40% of those layers were of O, CO, Cl or F, and 75% on pure metals. A full layer can jam, since a step's products need their whole size in it, which can give a false lack of growth. Growth can be very sensitive to those sizes: making one residue 7% smaller cut one cycle's a hundredfold, and giving fragments that differ only in H their own sizes, in place of one, moved some onsets by over 200 K, in several functionals alike. The model also assumes that H crowds only H, that bare metal atoms crowd only each other, that a co-reactant's own O, N, halogen, Si, B, Al or Zn species crowd only each other (but for O beside a halide or oxide precursor), and that all the rest crowd each other. In DFT's layers those groups do crowd each other. The assumption stands in for a real layer's defects and for reactions on top of it, so the groups' amounts can add up to more than a real face holds. One further run has a single group. Where a layer was calculated in two cells, and its lone fragment binds more strongly in the wider one than in the narrower, that gain is left out, as is any smaller repulsion."}, "checks_against_measurements": ["This model missed our pass mark against published processes (70% of each outcome right, and temperatures within 50 K, better than guessing their median and 75% in order). So did an earlier version, whose cases guided its changes. It ran at its own doses, on flat faces, and is fitted to no case, but wasn't built blind to any. Growth counted, self-limited or not, at any temperature that the paper tried, unless one foreign solid stayed favoured. The figures are rev-vdW-DF2's. Its new cases are too few for a pass. Of 6 processes that grew the metal, it grew it in 3, but all of those are just old cases with one more dose. In 6 that grew an oxide or a nitride, it grew no metal, but nothing else either. For 7 precursors, its temperatures of decomposition were a mean 219 K from the published ones (42% of the absolute temperature; +162 K with its sign), or 120 K (23%; +40 K) if their carbon can become graphite, against 85 K for guessing their median. Many of the published ones are only upper bounds, and one is disputed. On the old cases, which are no test of the changes, it grew the metal in 19 of the 24 that did (RPBE in 4, and rev-vdW-DF2 in 2 if every adsorbate crowds every other), and wrongly in 3 of the 11 that didn't. It was off by 78 K (16%; +58 K) in 18 lowest reported temperatures of growth, against 47 K for guessing, and by 267 K (50%; +255 K) in 8 of decomposition, or 126 K (24%; +37 K) with graphite, against 86 K. Temperatures outside 50 to 650 °C count as those ends, and without graphite 9 of the 15 precursors didn't decompose below 650 °C. Most of the processes that grew the metal burn the ligands of Ru, Rh or Ir, and none confirms the model's growth from a chloride, or of a silicide or an aluminide.", "Against the tabulated enthalpies of 26 whole reactions of 12 precursors (halides, carbonyls and RuO₄), for each molecule of precursor, the mean absolute error was 1.57 eV (47% of the mean size) in rev-vdW-DF2, 1.59 (47%) in r²SCAN+rVV10, 1.94 (57%) in optB88-vdW and 1.76 (52%) in RPBE. Every one was too far uphill in every method, so the methods' spread doesn't show this error. VASP repeated three of them in all but RPBE, and was a further 0.05 to 0.36 eV uphill (2% to 13% of the error). In rev-vdW-DF2, 93 differences between them of over 0.3 eV (5.1 on average) were 15% off, and 95% had the right sign. So rev-vdW-DF2 missed our pass mark (0.5 eV and 15%). For 3 that burn two precursors' ligands, the mean absolute error was 5.53 eV (8.9% of the mean size) in rev-vdW-DF2, 4.46 (7.1%) in r²SCAN+rVV10, 5.67 (9.1%) in optB88-vdW and 4.88 (7.8%) in RPBE. So rev-vdW-DF2 missed our pass mark (the same).", "Against 15 barriers of small molecules on Ru, Rh, Ir and NiAl, derived from measurements (three are those of functionals that match molecular beams, one of them RPBE), the mean absolute error was 0.41 eV (46% of the mean size) in rev-vdW-DF2, 0.50 (55%) in r²SCAN+rVV10, 0.35 (39%) in optB88-vdW and 0.16 (18%) in RPBE. On average rev-vdW-DF2 put the 7 from the gas 0.56 eV (77%) too low, the 5 splittings on the surface 0.29 eV (31%) too low and the 3 recombinations 0.28 eV (22%) too high. In rev-vdW-DF2, 29 differences between them of over 0.2 eV (0.87 on average) were 58% off, and 86% had the right sign. So rev-vdW-DF2 missed our pass mark (0.2 eV and 25%, with differences under 50% off and 85% right in sign). RPBE met it. Trends between faces are barely tested. No measured case had a halogen, a precursor or a large ligand, or was on Mo or a silicide.", "Against 9 binding energies of H, O and small molecules on Ru, Rh and Ir, derived from measurements, the mean absolute error was 0.33 eV (29% of the mean size) in rev-vdW-DF2, 0.49 (43%) in r²SCAN+rVV10, 0.33 (29%) in optB88-vdW and 0.29 (25%) in RPBE. In rev-vdW-DF2, all of them were too strong. RPBE's error is mostly that of NH₃ and two alkanes, which it binds too weakly or not at all. In rev-vdW-DF2, 7 differences between them of over 0.2 eV (0.61 on average) were 25% off, and 100% had the right sign. So rev-vdW-DF2 missed our pass mark (0.2 eV and 25%, with differences under 50% off and 85% right in sign). Trends between faces are barely tested. No measured case had a halogen, a precursor or a large ligand, or was on Mo or a compound."], "this_network": {"fragments": 88, "steps": {"with a saddle": 123, "with no saddle on their lowest proposed path": 4, "with an estimated top": 4, "dropped, since a fragment of theirs falls apart by itself": 1}, "layers": 15}, "how_steps_are_given": "Each functional's list is the reaction energy and the barrier (electronic, in eV), and log10 of the rate constant per second at 200, 300 and 400 °C. All are for the bare face, and count from reactants that lie apart, so crowding changes them. A rate is the constant times each reactant's coverage, and a landing's is for one site at its dose's pressure. The bonds and the prefactor are rev-vdW-DF2's, and the prefactor goes with the electronic barrier at 300 °C. The lists of fastest steps rank only scissions, chosen transfers and desorption, and not additions or most other reverse steps, which may be faster.", "cycle": {"simulation": "rev-vdW-DF2's at 375 °C", "outcome": "self-limited growth, off the film's composition, with solid C favoured", "its last cycle's balance for each Ni atom, to two figures, without traces but with side reactions, which an endless supply of gas can make huge": "Ni(CH2CHCH2)Cp(g) + 0.19 Si2Cl6(g) + 1.1 H2(g) → 0.027 Ni31Si12(s) + 0.052 Ni3Si(s) + CpH(g) + 0.57 CH3CHCH2(g) + 0.43 CH2CCH2(g) + 1.1 HCl(g)", "route": "One closed route along that cycle's net flows, for one unit of Ni31Si12. Others run beside it, so its net reaction needn't be the balance.", "net": {"reaction": "31 Ni(CH2CHCH2)Cp(g) + 6 Si2Cl6(g) + 18 H2(g) → Ni31Si12(s) + 31 CpH(g) + 31 CH2CCH2(g) + 36 HCl(g)", "electronic energy, and free energy at 200, 300 and 400 °C with each gas at 1 bar, in eV": {"rev-vdW-DF2": [33.12, -3.23, -10.21, -17.01], "r²SCAN+rVV10": [39.8, 3.45, -3.52, -10.33], "optB88-vdW": [34.5, -1.86, -8.83, -15.64], "RPBE": [26.24, -10.11, -17.08, -23.89]}, "agreement": "The functionals agree on the sign at 300 °C, where they differ by up to 13.56 eV, or 137% of its mean size.", "by_other_methods": {"about": "Enthalpy at 298 K, partly from measurement. The gases and the solid's free atoms are in each method, in Gaussians, with rev-vdW-DF2's vibrations. The atoms condense by their elements' measured enthalpies of sublimation (CRC Handbook, 2000), and a compound forms from its elements in rev-vdW-DF2. It has no spin–orbit coupling, whose lowering of a heavy atom would put deposition further downhill. No rate or simulation uses it. Against the tabulated enthalpies of 12 reductions of gaseous halides and oxides by H₂, the mean absolute error was 0.46 eV (20% of the mean size) in ωB97M-V, 0.55 (23%) in ωB97M(2) and 0.35 (15%) in CCSD(T). So ωB97M-V missed our pass mark (0.5 eV and 15%). On the 26 reactions by which the slabs' methods were checked, the mean absolute error was 0.72 eV (21% of the mean size) in ωB97M-V, 0.85 (25%) in ωB97M(2) and 0.32 (9.4%) in CCSD(T). On the 3 that burn ligands, the mean absolute error was 1.68 eV (2.7% of the mean size) in ωB97M-V, 1.68 (2.7%) in ωB97M(2) and 0.32 (2.1%) in CCSD(T) (on the 1 that gave a value). No scored case had Rh or Ir. The double hybrid ωB97M(2) can break down on Ni and Co complexes: it gives 4.0 eV for Ni(CO)4 → Ni + 4 CO, over twice CCSD(T)'s 1.9. No scored case had Co.", "enthalpy_at_25_°C_eV": {"CCSD(T)": 43.53, "ωB97M-V": 11.21, "ωB97M(2)": 74.22}}}, "doses": [{"dose": "Ni(CH2CHCH2)Cp", "sum": "31 Ni(CH2CHCH2)Cp(g) → 31 Ni* + 31 CpH(g) + 31 CH2CCH2(g)", "steps": [{"step": "Ni(CH2CHCH2)Cp(g) → Ni(CH2CHCH2)(Cp)*", "times": "31", "rev-vdW-DF2": [-1.72, 0.0, 3.8, 3.8, 3.7], "r²SCAN+rVV10": [-1.94, 0.0, 3.8, 3.8, 3.7], "optB88-vdW": [-1.84, 0.0, 3.8, 3.8, 3.7], "RPBE": [-0.45, 0.0, 2.7, 2.0, 1.6]}, {"step": "Ni(CH2CHCH2)(Cp)* → Ni(Cp)* + CH2CHCH2*", "times": "31", "note": "Its top is the highest of several saddles.", "rev-vdW-DF2": [-1.27, 0.31, 10.8, 11.3, 11.7], "r²SCAN+rVV10": [-1.28, 0.43, 9.5, 10.3, 10.8], "optB88-vdW": [-1.19, 0.25, 11.4, 11.8, 12.2], "RPBE": [-1.08, 0.27, 11.2, 11.7, 12.1], "bonds_at_the_saddle": "Ni–C 2.82 Å", "log10_prefactor": 14.0}, {"step": "Ni(Cp)* → Ni* + (Cp)*", "times": "31", "rev-vdW-DF2": [0.28, 0.51, 7.8, 8.8, 9.4], "r²SCAN+rVV10": [0.31, 0.62, 6.7, 7.8, 8.6], "optB88-vdW": [0.23, 0.49, 8.0, 8.9, 9.5], "RPBE": [0.17, 0.51, 7.9, 8.8, 9.4], "bonds_at_the_saddle": "Ni–C 2.39 Å", "log10_prefactor": 13.2}, {"step": "CH2CHCH2* → CH2CCH2* + H*", "times": "31", "rev-vdW-DF2": [0.18, 1.29, 1.3, 3.5, 5.0], "r²SCAN+rVV10": [0.05, 1.21, 2.2, 4.2, 5.6], "optB88-vdW": [0.23, 1.4, 0.1, 2.5, 4.2], "RPBE": [0.29, 1.42, 0.0, 2.4, 4.1], "bonds_at_the_saddle": "C–H 1.73 Å", "log10_prefactor": 14.8}, {"step": "(Cp)* + H* → CpH*", "times": "31", "rev-vdW-DF2": [-0.36, 0.89, 3.7, 5.2, 6.3], "r²SCAN+rVV10": [-0.34, 0.99, 2.6, 4.3, 5.6], "optB88-vdW": [-0.31, 0.96, 2.9, 4.6, 5.8], "RPBE": [-0.25, 0.92, 3.3, 4.9, 6.1], "bonds_at_the_saddle": "C–H 1.33 Å", "log10_prefactor": 13.0}, {"step": "CpH* → CpH(g)", "times": "31", "rev-vdW-DF2": [1.46, 1.46, 3.5, 6.1, 7.8], "r²SCAN+rVV10": [1.65, 1.65, 1.5, 4.4, 6.4], "optB88-vdW": [1.48, 1.48, 3.3, 5.9, 7.7], "RPBE": [0.45, 0.45, 13.0, 13.1, 13.1], "log10_prefactor": 18.9}, {"step": "CH2CCH2* → CH2CCH2(g)", "times": "31", "rev-vdW-DF2": [2.04, 2.04, -2.7, 0.9, 3.5], "r²SCAN+rVV10": [2.32, 2.32, -5.7, -1.5, 1.4], "optB88-vdW": [1.99, 1.99, -2.1, 1.4, 3.9], "RPBE": [1.17, 1.17, 6.5, 8.6, 10.0], "log10_prefactor": 18.9}]}, {"dose": "Si2Cl6", "sum": "31 Ni* + 6 Si2Cl6(g) → Ni31Si12(s) + 36 Cl*", "steps": [{"step": "Si2Cl6(g) → Si2Cl6*", "times": "6", "rev-vdW-DF2": [-0.49, 0.0, 4.7, 4.6, 4.2], "r²SCAN+rVV10": [-0.51, 0.0, 4.7, 4.7, 4.3], "optB88-vdW": [-0.65, 0.0, 4.7, 4.7, 4.6], "RPBE": [0.38, 0.38, -4.0, -3.1, -2.4]}, {"step": "Si2Cl6* → SiCl2SiCl3* + Cl*", "times": "6", "rev-vdW-DF2": [-1.06, 5.7, 6.9, 7.7], "r²SCAN+rVV10": [-1.15, 0.8, 3.9, 5.4, 6.4], "optB88-vdW": [-1.06, 0.64, 5.6, 6.8, 7.6], "RPBE": [-0.78, 1.09, 0.8, 2.8, 4.2], "bonds_at_the_saddle": "Si–Cl 2.16 Å", "log10_prefactor": 12.4}, {"step": "SiCl2SiCl3* → SiCl3* + SiCl2*", "times": "6", "note": "In DFT further bonds parted beyond its top.", "rev-vdW-DF2": [-0.27, 0.56, 6.9, 7.9, 8.6], "r²SCAN+rVV10": [-0.26, 0.72, 5.2, 6.5, 7.5], "optB88-vdW": [-0.24, 0.57, 6.8, 7.8, 8.6], "RPBE": [-0.17, 0.89, 3.4, 5.0, 6.2], "bonds_at_the_saddle": "Si–Si 2.88 Å", "log10_prefactor": 12.9}, {"step": "SiCl3* → SiCl2* + Cl*", "times": "6", "rev-vdW-DF2": [0.07, 0.85, 3.6, 5.1, 6.2], "r²SCAN+rVV10": [0.15, 1.01, 1.8, 3.7, 5.0], "optB88-vdW": [0.09, 0.93, 2.7, 4.4, 5.6], "RPBE": [0.03, 1.05, 1.4, 3.3, 4.7], "bonds_at_the_saddle": "Si–Cl 2.32 Å", "log10_prefactor": 12.6}, {"step": "SiCl2* → SiCl* + Cl*", "times": "12", "rev-vdW-DF2": [-0.21, 0.19, 10.7, 11.0, 11.2], "r²SCAN+rVV10": [-0.26, 0.22, 10.4, 10.8, 11.0], "optB88-vdW": [-0.19, 0.22, 10.3, 10.7, 11.0], "RPBE": [-0.19, 0.22, 10.3, 10.7, 11.0], "bonds_at_the_saddle": "Si–Cl 2.41 Å", "log10_prefactor": 12.7}, {"step": "SiCl* → Cl* + Si*", "times": "12", "rev-vdW-DF2": [-0.56, 0.34, 9.0, 9.7, 10.1], "r²SCAN+rVV10": [-0.58, 0.38, 8.5, 9.2, 9.7], "optB88-vdW": [-0.59, 0.35, 8.9, 9.5, 10.0], "RPBE": [-0.55, 0.43, 8.1, 8.9, 9.4], "bonds_at_the_saddle": "Si–Cl 3.57 Å", "log10_prefactor": 12.6}, {"step": "Ni* → Ni(s)", "times": "31", "reaction_energy_eV": {"rev-vdW-DF2": 0.28, "r²SCAN+rVV10": 0.28, "optB88-vdW": 0.23, "RPBE": 0.4}}, {"step": "3/2 Ni(s) + Si* → 1/2 Ni3Si2(s)", "times": "62/3", "reaction_energy_eV": {"rev-vdW-DF2": -1.36, "r²SCAN+rVV10": -1.48, "optB88-vdW": -1.18, "RPBE": -1.24}}, {"step": "1.192 Ni3Si2(s) → 0.1154 Ni31Si12(s) + Si*", "times": "26/3", "reaction_energy_eV": {"rev-vdW-DF2": 0.75, "r²SCAN+rVV10": 0.91, "optB88-vdW": 0.59, "RPBE": 0.64}}]}, {"dose": "H2", "sum": "18 H2(g) + 36 Cl* → 36 HCl(g)", "steps": [{"step": "H2(g) → H2*", "times": "18", "rev-vdW-DF2": [-0.05, 0.0, 5.8, 5.7, 5.7], "r²SCAN+rVV10": [-0.04, 0.0, 5.8, 5.7, 5.7], "optB88-vdW": [-0.06, 0.0, 5.8, 5.7, 5.7], "RPBE": [0.02, 0.02, 5.8, 5.7, 5.7]}, {"step": "H2* → 2 H*", "times": "18", "rev-vdW-DF2": [-0.52, 0.8, 1.8, 3.0, 3.9], "r²SCAN+rVV10": [-0.79, 0.79, 1.9, 3.2, 4.0], "optB88-vdW": [-0.54, 0.83, 1.5, 2.8, 3.7], "RPBE": [-0.45, 0.91, 0.6, 2.1, 3.1], "bonds_at_the_saddle": "H–H 1.08 Å", "log10_prefactor": 10.1}, {"step": "Cl* + H* → HCl*", "times": "36", "rev-vdW-DF2": [1.38, 1.63, -3.2, -0.4, 1.7], "r²SCAN+rVV10": [1.62, 1.89, -6.0, -2.6, -0.3], "optB88-vdW": [1.44, 1.69, -3.9, -0.9, 1.2], "RPBE": [1.24, 1.66, -3.6, -0.6, 1.4], "bonds_at_the_saddle": "Cl–H 1.53 Å", "log10_prefactor": 14.0}, {"step": "HCl* → HCl(g)", "times": "36", "rev-vdW-DF2": [0.2, 0.2, 12.0, 12.2, 12.3], "r²SCAN+rVV10": [0.2, 0.2, 12.0, 12.2, 12.3], "optB88-vdW": [0.23, 0.23, 11.7, 11.9, 12.1], "RPBE": [-0.01, 0.0, 13.0, 13.1, 13.1], "log10_prefactor": 13.9}]}]}, "competing_reactions": {"fastest_steps_of_each_reactant_and_ligand": {"Ni(CH2CHCH2)(Cp)*": [{"step": "Ni(CH2CHCH2)(Cp)* → Ni(Cp)* + CH2CHCH2*", "values": "as above"}, {"step": "Ni(CH2CHCH2)(Cp)* → Ni(CH2CHCH2)* + (Cp)*", "note": "Its top is the highest of several saddles.", "rev-vdW-DF2": [-1.26, 0.43, 8.6, 9.4, 10.0], "r²SCAN+rVV10": [-1.28, 0.59, 7.0, 8.1, 8.8], "optB88-vdW": [-1.2, 0.4, 9.0, 9.7, 10.2], "RPBE": [-1.2, 0.46, 8.3, 9.2, 9.8], "bonds_at_the_saddle": "Ni–C 2.10 Å", "log10_prefactor": 13.2}, {"step": "Ni(CH2CHCH2)(Cp)* → Ni(cyclo[CCHCHCHCH])(CH2CHCH2)* + H*", "note": "Its top is the highest of several saddles.", "rev-vdW-DF2": [0.99, 5.2, 6.7, 7.8], "r²SCAN+rVV10": [-0.89, 1.1, 3.9, 5.7, 6.9], "optB88-vdW": [-0.61, 1.02, 4.8, 6.4, 7.5], "RPBE": [-0.27, 1.18, 3.1, 5.0, 6.3], "bonds_at_the_saddle": "C–H 1.65 Å", "log10_prefactor": 15.4}, {"step": "Ni(CH2CHCH2)(Cp)* → Ni(CH2CHCH2)Cp(g)", "rev-vdW-DF2": [1.72, 1.72, 0.6, 3.6, 5.7], "r²SCAN+rVV10": [1.94, 1.94, -1.7, 1.7, 4.1], "optB88-vdW": [1.84, 1.84, -0.7, 2.6, 4.8], "RPBE": [0.45, 0.45, 13.0, 13.1, 13.1], "log10_prefactor": 18.7}], "Si2Cl6*": [{"step": "Si2Cl6* → Si2Cl6(g)", "rev-vdW-DF2": [0.49, 0.49, 12.4, 13.1, 13.1], "r²SCAN+rVV10": [0.51, 0.51, 12.2, 13.0, 13.1], "optB88-vdW": [0.65, 0.65, 10.7, 11.7, 12.4], "RPBE": [-0.38, 0.0, 13.0, 13.1, 13.1], "log10_prefactor": 17.4}, {"step": "Si2Cl6* → SiCl2SiCl3* + Cl*", "values": "as above"}, {"step": "Si2Cl6* → 2 SiCl3*", "note": "Its top isn't a converged saddle, but is held where a learned potential's was.", "rev-vdW-DF2": [-1.41, 2.0, 3.9, 5.2], "r²SCAN+rVV10": [-1.57, 1.26, -0.4, 1.9, 3.5], "optB88-vdW": [-1.39, 1.04, 1.9, 3.8, 5.1], "RPBE": [-0.98, 1.57, -3.8, -0.9, 1.2], "log10_prefactor": 12.9}], "H2*": [{"step": "H2* → H2(g)", "rev-vdW-DF2": [0.05, 0.05, 11.3, 11.2, 11.1], "r²SCAN+rVV10": [0.04, 0.04, 11.4, 11.3, 11.2], "optB88-vdW": [0.06, 0.06, 11.1, 11.1, 11.0], "RPBE": [-0.02, 0.0, 12.0, 11.8, 11.6], "log10_prefactor": 11.6}, {"step": "H2* → 2 H*", "values": "as above"}], "CH2CHCH2*": [{"step": "CH2CHCH2* → CH2CCH2* + H*", "values": "as above"}, {"step": "CH2CHCH2* → CH2CHCH* + H*", "rev-vdW-DF2": [0.25, 1.54, -0.6, 2.0, 3.8], "r²SCAN+rVV10": [0.1, 1.57, -0.9, 1.8, 3.6], "optB88-vdW": [0.21, 1.61, -1.3, 1.4, 3.4], "RPBE": [0.17, 1.52, -0.4, 2.2, 4.0], "bonds_at_the_saddle": "C–H 1.41 Å", "log10_prefactor": 15.5}, {"step": "CH2CHCH2* → CH2CH* + CH2*", "rev-vdW-DF2": [0.81, 1.84, -5.0, -1.7, 0.7], "r²SCAN+rVV10": [0.8, 1.83, -4.9, -1.6, 0.8], "optB88-vdW": [0.77, 1.86, -5.1, -1.8, 0.6], "RPBE": [0.71, 1.95, -6.0, -2.5, 0.0], "bonds_at_the_saddle": "C–C 2.54 Å", "log10_prefactor": 14.6}], "(Cp)*": [{"step": "(Cp)* → cyclo[CCHCHCHCH]* + H*", "rev-vdW-DF2": [0.08, 1.33, -0.6, 1.6, 3.2], "r²SCAN+rVV10": [-0.07, 1.25, 0.2, 2.3, 3.7], "optB88-vdW": [0.13, 1.44, -1.8, 0.6, 2.3], "RPBE": [0.25, 1.5, -2.4, 0.1, 1.9], "bonds_at_the_saddle": "C–H 1.75 Å", "log10_prefactor": 13.3}, {"step": "(Cp)* → CHCHCHCHCH*", "rev-vdW-DF2": [0.44, 1.66, -4.8, -1.9, 0.2], "r²SCAN+rVV10": [0.29, 1.63, -4.4, -1.5, 0.5], "optB88-vdW": [0.39, 1.69, -5.1, -2.1, 0.0], "RPBE": [0.52, 1.88, -7.1, -3.8, -1.4], "bonds_at_the_saddle": "C–C 2.45 Å", "log10_prefactor": 12.8}]}, "the_precursor_alone": {"about": "One dose and purge of the precursor on the clean face at 400 °C, in rev-vdW-DF2's simulation.", "gases_given_off_less_taken_up_per_nm2": {"Ni(CH2CHCH2)Cp(g)": -6.8, "CH3CHCH2(g)": 4.4, "CH2CCH2(g)": 2.3, "CpH(g)": 2.1}, "left_on_each_nm2": {"cyclo[CCHCHCHCH]*": 3.8, "cyclo[CH(Si)CHCHCHCH]*": 0.92, "CHCHCH*": 0.14}, "one_of_its_routes": "1/3 NiSi2(s) + Ni(CH2CHCH2)Cp(g) → 2/3 Ni2Si(s) + cyclo[CCHCHCHCH]* + CH3CHCH2(g)", "steps": [{"step": "Ni(CH2CHCH2)Cp(g) → Ni(CH2CHCH2)(Cp)*", "values": "as above"}, {"step": "Ni(CH2CHCH2)(Cp)* → Ni(Cp)* + CH2CHCH2*", "values": "as above"}, {"step": "Ni(Cp)* → Ni* + (Cp)*", "values": "as above"}, {"step": "(Cp)* → cyclo[CCHCHCHCH]* + H*", "values": "as above"}, {"step": "CH2CHCH2* + H* → CH3CHCH2*", "rev-vdW-DF2": [-0.15, 0.72, 6.9, 8.2, 9.1], "r²SCAN+rVV10": [-0.06, 0.79, 6.1, 7.6, 8.6], "optB88-vdW": [-0.13, 0.76, 6.4, 7.8, 8.8], "RPBE": [-0.24, 0.59, 8.2, 9.3, 10.0], "bonds_at_the_saddle": "C–H 1.38 Å", "log10_prefactor": 14.5}, {"step": "CH3CHCH2* → CH3CHCH2(g)", "rev-vdW-DF2": [1.07, 1.07, 7.2, 9.0, 10.3], "r²SCAN+rVV10": [1.23, 1.23, 5.4, 7.6, 9.1], "optB88-vdW": [1.1, 1.1, 6.8, 8.7, 10.1], "RPBE": [0.33, 0.33, 13.0, 13.1, 13.1], "log10_prefactor": 18.4}, {"step": "Ni* → Ni(s)", "values": "as above"}, {"step": "2/3 NiSi2(s) → 1/3 Ni2Si(s) + Si*", "times": "2", "reaction_energy_eV": {"rev-vdW-DF2": 0.22, "r²SCAN+rVV10": 0.38, "optB88-vdW": 0.13, "RPBE": 0.14}}, {"step": "1/2 Ni(s) + Si* → 1/2 NiSi2(s)", "times": "2", "reaction_energy_eV": {"rev-vdW-DF2": -0.59, "r²SCAN+rVV10": -0.73, "optB88-vdW": -0.47, "RPBE": -0.49}}]}, "by_thermodynamics": {"about": "Each reactant's most favourable overall reaction by itself or with the film, whatever its rate, among the calculated solids and this network's gases, by rev-vdW-DF2's free energy at 300 °C.", "Ni(CH2CHCH2)Cp": {"reaction": "9 NiSi2(s) + Ni(CH2CHCH2)Cp(g) → 10 NiSi(s) + 8 SiC(s) + 5 H2(g)", "electronic energy, and free energy at 200, 300 and 400 °C with each gas at 1 bar, in eV": {"rev-vdW-DF2": [-7.08, -9.55, -9.84, -10.15], "r²SCAN+rVV10": [-6.74, -9.21, -9.51, -9.82], "optB88-vdW": [-7.92, -10.39, -10.69, -10.99], "RPBE": [-3.96, -6.43, -6.72, -7.03]}, "agreement": "The functionals agree on the sign at 300 °C, where they differ by up to 3.97 eV, or 43% of its mean size."}, "Si2Cl6": {"reaction": "Si2Cl6(g) → 1/2 Si(s) + 3/2 SiCl4(g)", "electronic energy, and free energy at 200, 300 and 400 °C with each gas at 1 bar, in eV": {"rev-vdW-DF2": [-0.11, -0.37, -0.41, -0.46], "r²SCAN+rVV10": [-0.16, -0.42, -0.46, -0.51], "optB88-vdW": [-0.07, -0.33, -0.38, -0.42], "RPBE": [-0.11, -0.38, -0.42, -0.47]}, "agreement": "The functionals agree on the sign at 300 °C, where they differ by up to 0.08 eV, or 19% of its mean size."}, "H2": "none"}, "decomposition_in_the_gas": {"method": "Single points in Gaussian bases in our DFT code, on PBE0-D3(BJ) structures, for the single steps that a search with the learned potential OrbMol-v2 found likeliest. Saddles have transition-state theory's rates, and bonds that break without one a ceiling, from rejoining at every collision. The rates are for 10 Pa of the vapour in 100 Pa of N2, and are forward ones alone, so less is lost where the products rejoin. Surfaces, chains and routes of several steps aren't counted, and can be far faster. Against 5 measured rates of silanes' and aluminium alkyls' eliminations at high pressure, the rates were off by a mean factor of 18.1 in ωB97M-V, 19.8 in PBE0-D3(BJ) and 86.0 in r²SCAN-D4. As free-energy barriers, in ωB97M-V, 8 differences between them of over 0.2 eV (0.68 on average) were 29% off, and 100% had the right sign. So ωB97M-V missed our pass mark (tenfold, with differences under 50% off and 85% right in sign). No transition metal's rate was checked, nor the slowing at low pressure. These rates aren't in the simulation.", "Ni(CH2CHCH2)Cp": {"fastest_at_400_°C": "Ni(CH2CHCH2)Cp → NiHCp + CH2CCH2", "doubts": ["Some of these results are doubtful; see the notes after them."], "log10 of a ceiling on the calculated channels' forward rate per second at 200, 300 and 400 °C": {"ωB97M-V": [-7.3, -2.6, 0.7], "PBE0-D3(BJ)": [-8.6, -3.6, -0.2], "r²SCAN-D4": [-12.4, -6.8, -2.9], "ωB97M(2)": [-23.1, -15.6, -10.4], "CCSD(T)": [-15.0, -8.9, -4.7]}, "notes_on_the_results": {"doubts": ["The fastest channel, Ni(CH2CHCH2)Cp → NiHCp + CH2CCH2, needs a change of spin, so its real rate may be lower by many powers of ten.", "ωB97M-V's energy of Ni(CH2CHCH2)Cp → NiHCp + CH2CCH2 is 70 kJ/mol below CCSD(T)'s 337 (both electronic), so the main value is unsure.", "The energy of Ni(CH2CHCH2)Cp → NiHCp + CH2CCH2 by ωB97M(2) lies 97 kJ/mol outside the other functionals' 267 to 313 (all electronic). Either side may be wrong."]}}, "Si2Cl6": {"fastest_at_400_°C": "Si2Cl6 → SiCl4 + SiCl2", "log10 of the calculated channels' forward rate per second at 200, 300 and 400 °C": {"ωB97M-V": [-7.2, -3.5, -1.0], "PBE0-D3(BJ)": [-7.7, -3.9, -1.3], "r²SCAN-D4": [-7.7, -4.0, -1.3], "ωB97M(2)": [-8.3, -4.4, -1.7], "CCSD(T)": [-8.8, -4.8, -2.1]}}, "H2": {"fastest_at_400_°C": "H2 → 2 H", "log10 of a ceiling on the calculated channels' forward rate per second at 200, 300 and 400 °C": {"ωB97M-V": [-39.8, -31.6, -25.8], "PBE0-D3(BJ)": [-38.0, -30.1, -24.5], "r²SCAN-D4": [-39.4, -31.3, -25.6], "ωB97M(2)": [-39.8, -31.6, -25.8], "CCSD(T)": [-40.2, -31.9, -26.1]}}}}, "simulated_growth": {"about": "Simulated every 25 °C. Growth is the metal's atoms a nm² in the last cycle, and counts from 0.15. It's unlimited, as in chemical vapour deposition, if it's over 30 or if a dose of the precursor by itself still deposits over a quarter as much after 200 to 1,900 s of it, on the shared steps, which lack any traps or routes that this cycle's add. That deposit may then still be changing, by tenfold or more. What one reactant deposits otherwise is named at about that share, and etching is a net loss of the metal. Such rates assume an endless supply of gas. Self-limited growth needn't be saturated, since the cycle may clear the residues that stop a reactant by itself. A window is where growth is self-limited, the metal's share of the deposit is within 9 at.% of the film's, the precursor doesn't go on depositing with its residues, and no foreign solid is named. One is named only if it's favoured at the end of every dose (in unlimited growth, of the precursor's), among the elements and the incomplete set of compounds, nearly all binary, that were calculated. The face also has to hold over one atom a nm² of each of its foreign elements, even if only in whole ligands, so a solid may be favoured within a window too. Of several, the one that gains most for each of its atoms is named, though another may be more stable. All four functionals put every checked deposition from a halide, a carbonyl or RuO4 too far uphill, by about half of its enthalpy's mean size, so a lack of growth, or etching, may be false even where they agree.", "doubt": "Any metal from the precursor by itself grows at this compound face's rates, though it would soon cover the face, so such growth may be false. The precursor's carbon has no sink in the model's main runs, so any that stays shuts the face, and limits the growth by assumption. A lack of deposition by the precursor alone, or a window's upper end, is therefore no sign that it's stable. In the other limit, if its carbon can also become graphite with no barrier, which may be too easy, the precursor alone first goes on depositing at 550 °C in rev-vdW-DF2. Only bare C atoms and chains become graphite, so any other fragments can jam the face, and delay that by over 100 K. Near or below the simulated amounts of Ni*, DFT's layers rebuild the face or react, so their saturation is unsure, and a real face may go on reacting.", "rev-vdW-DF2": {"outcomes": {"50 to 150 °C": "no growth of NiSi2", "175 to 300 °C": "no growth of NiSi2, with solid C favoured", "325 to 575 °C": "self-limited growth, off the film's composition, with solid C favoured", "600 to 650 °C": "self-limited growth, off the film's composition"}, "°C": [100, 150, 200, 250, 300, 350, 400], "Ni in a cycle": [0.011, 0, 0.024, 0.012, 0.077, 0.34, 1.2], "Si in a cycle": [0, 0, 0.012, 0, 0.027, 0.13, 0.44], "Ni from the precursor alone, with no sink for its carbon": [0, 0.019, 0, 0, 0, 0, 0], "Ni from the precursor alone, if its residues can form solids, and its carbon graphite, with no barrier": [0, 0.019, 0, 0, 0, 0, 0], "still_changing_in_the_last_cycle": "250 to 300 °C", "earlier_cycles_that_did_grow_where_the_last_doesn't,_if_ten_or_more": {"275 °C": 23, "300 °C": 17}, "C left in broken ligands by its first dose": [9.6, 5.9, 20, 34, 30, 26, 24], "at_300_°C_where_the_cycles_give_no_growth": {"left_on_each_nm2": {"Ni*": 16, "Ni(cyclo[CCHCHCHCH])*": 2.6, "Cl*": 2.3, "NiCl*": 0.31}, "most_limiting_step": "Cl* + H* → HCl*, in the dose and purge of H2. Its barrier on the bare face is 1.63 eV. Made ten times faster both ways, it raises the growth a few cycles later from 0.075 to 0.16, the most of 18 tried that pile up no residue. Over the last 20 of 200 more cycles the mean growth is 0.24 with that haste, and 0.067 without."}}, "r²SCAN+rVV10": {"outcomes": {"50 to 225 °C": "no growth of NiSi2", "250 °C": "no growth of NiSi2, with solid C favoured", "275 to 650 °C": "self-limited growth, off the film's composition, with solid C favoured"}, "°C": [100, 150, 200, 250, 300, 350, 400], "Ni in a cycle": [0, 0, 0.026, 0.024, 0.28, 0.28, 0.53], "Si in a cycle": [0, 0, 0.012, 0, 0, 0.0076, 0.037], "Ni from the precursor alone, with no sink for its carbon": [0.013, 0, 0, 0, 0, 0, 0], "Ni from the precursor alone, if its residues can form solids, and its carbon graphite, with no barrier": [0.013, 0, 0, 0, 0, 0, 0], "still_changing_in_the_last_cycle": "250 to 275 and 600 °C", "earlier_cycles_that_did_grow_where_the_last_doesn't,_if_ten_or_more": {"250 °C": 40}, "C left in broken ligands by its first dose": [9.7, 14, 30, 32, 30, 28, 26], "at_250_°C_where_the_cycles_give_no_growth": {"left_on_each_nm2": {"Ni*": 5.3, "Ni(cyclo[CCHCHCHCH])*": 2.4, "Cl*": 1.8, "cyclo[CCHCHCHCH]*": 0.27}, "most_limiting_step": "H2* → 2 H*, in the dose and purge of H2. Its barrier on the bare face is 0.79 eV. Made ten times faster both ways, it raises the growth a few cycles later from 0.027 to 0.11, the most of 10 tried that pile up no residue. Over the last 20 of 200 more cycles the mean growth is 0.23 with that haste, and 0.14 without."}}, "optB88-vdW": {"outcomes": {"50 to 125 °C": "no growth of NiSi2", "150 to 300 °C": "no growth of NiSi2, with solid C favoured", "325 to 575 °C": "self-limited growth, off the film's composition, with solid C favoured", "600 to 650 °C": "self-limited growth, off the film's composition"}, "°C": [100, 150, 200, 250, 300, 350, 400], "Ni in a cycle": [0, 0.012, 0.019, 0.015, 0.063, 0.44, 1.6], "Si in a cycle": [0, 0, 0.0087, 0, 0.017, 0.081, 0.34], "Ni from the precursor alone, with no sink for its carbon": [0.006, 0.017, 0.0057, 0, 0, 0.0055, 0.0097], "Ni from the precursor alone, if its residues can form solids, and its carbon graphite, with no barrier": [0.006, 0.017, 0.0057, 0, 0, 0.0055, 0.0097], "still_changing_in_the_last_cycle": "125, 225 and 275 to 300 °C", "earlier_cycles_that_did_grow_where_the_last_doesn't,_if_ten_or_more": {"275 °C": 27, "300 °C": 14}, "C left in broken ligands by its first dose": [9.7, 8.8, 4.6, 24, 34, 31, 28], "at_300_°C_where_the_cycles_give_no_growth": {"left_on_each_nm2": {"Ni*": 16, "Ni(cyclo[CCHCHCHCH])*": 3.4, "Cl*": 2.3, "NiCl*": 1.6}, "most_limiting_step": "Cl* + H* → HCl*, in the dose and purge of H2. Its barrier on the bare face is 1.69 eV. Made ten times faster both ways, it raises the growth a few cycles later from 0.062 to 0.19, the most of 15 tried that pile up no residue. Over the last 20 of 200 more cycles the mean growth is 0.23 with that haste, and 0.063 without."}}, "RPBE": {"outcomes": {"50 to 125 °C": "no growth of NiSi2", "150 to 550 °C": "no growth of NiSi2, with solid C favoured", "575 to 650 °C": "self-limited growth, off the film's composition, with solid C favoured"}, "°C": [100, 150, 200, 250, 300, 350, 400], "Ni in a cycle": [0, 0, 0.0062, 0.0066, 0.013, 0.072, 0.008], "Si in a cycle": [0, 0, 0, 0, 0, 0, 0], "Ni from the precursor alone, with no sink for its carbon": [-0.012, -0.014, -0.011, 0.0073, 0, 0, 0], "Ni from the precursor alone, if its residues can form solids, and its carbon graphite, with no barrier": [-0.012, -0.014, -0.011, 0.0073, 0, 0, 0], "still_changing_in_the_last_cycle": "325 to 375 and 425 °C", "earlier_cycles_that_did_grow_where_the_last_doesn't,_if_ten_or_more": {"400 °C": 43}, "C left in broken ligands by its first dose": [2.8, 2.3, 0.52, 2.4, 5.5, 7.0, 7.5], "at_400_°C_where_the_cycles_give_no_growth": {"left_on_each_nm2": {"Ni*": 12, "Ni(cyclo[CCHCHCHCH])*": 2.5}, "most_limiting_step": "(Cp)* + H* → CpH*, in the dose and purge of H2. Its barrier on the bare face is 0.92 eV. Made ten times faster both ways, it raises the growth a few cycles later from 0.0082 to 0.025, the most of 11 tried that pile up no residue. Over the last 20 of 200 more cycles the mean growth is 0.027 with that haste, and 0.011 without."}}, "rev-vdW-DF2, if every adsorbate crowds every other": {"50 to 150 °C": "no growth of NiSi2", "175 to 525 °C": "no growth of NiSi2, with solid C favoured", "550 °C": "unlimited growth, off the film's composition, with solid C favoured; the precursor by itself deposits more if its residues can form Ni3C (which is unstable to its elements at 300 °C, and so stands for an impure film)", "575 to 650 °C": "unlimited growth, off the film's composition, with solid C favoured"}, "rev-vdW-DF2, if a metal atom can join or leave the film with one halogen, as at a kink": {"50 to 150 °C": "no growth of NiSi2", "175 to 300 °C": "no growth of NiSi2, with solid C favoured", "325 to 575 °C": "self-limited growth, off the film's composition, with solid C favoured", "600 to 650 °C": "self-limited growth, off the film's composition"}}, "one_simulated_cycle": {"about": "Cycle 100 of rev-vdW-DF2's simulation at 375 °C, on each nm². Only the largest amounts are given.", "doses": [{"dose": "Ni(CH2CHCH2)Cp", "gases_given_off_less_taken_up": {"Ni(CH2CHCH2)Cp(g)": -0.66, "CH3CHCH2(g)": 0.37, "CH2CCH2(g)": 0.28, "CpH(g)": 0.28, "HCl(g)": 0.0083}, "left_after_its_purge": {"Ni*": 16, "Ni(cyclo[CCHCHCHCH])*": 2.8, "Cl*": 1.1, "NiCl*": 0.4, "CHCHC*": 0.06}, "change_in_solids": {"Ni3Si(s)": 0.49, "Ni31Si12(s)": -0.04}}, {"dose": "Si2Cl6", "gases_given_off_less_taken_up": {"Si2Cl6(g)": -0.13}, "left_after_its_purge": {"Ni*": 16, "Ni(cyclo[CCHCHCHCH])*": 2.7, "Cl*": 2.0, "NiCl*": 0.26, "cyclo[CCHCHCHCH]*": 0.12, "CHCHC*": 0.06}, "change_in_solids": {"Ni3Si(s)": -0.84, "Ni2Si(s)": 0.094, "Ni31Si12(s)": 0.083}}, {"dose": "H2", "gases_given_off_less_taken_up": {"H2(g)": -0.76, "HCl(g)": 0.75, "CpH(g)": 0.38}, "left_after_its_purge": {"Ni*": 16, "Ni(cyclo[CCHCHCHCH])*": 2.4, "Cl*": 1.2, "NiCl*": 0.3, "CHCHC*": 0.06}, "change_in_solids": {"Ni3Si(s)": 0.38, "Ni2Si(s)": -0.071, "Ni31Si12(s)": -0.026}}]}, "simulated_window_up_to_400_°C": {"rev-vdW-DF2": "none", "r²SCAN+rVV10": "none", "optB88-vdW": "none", "RPBE": "none", "agreement": "No functional has one.", "rev-vdW-DF2, if every adsorbate crowds every other": "none", "rev-vdW-DF2, if a metal atom can join or leave the film with one halogen, as at a kink": "none", "self-limited growth, without the window's other conditions": {"rev-vdW-DF2": "325 to 400 °C", "r²SCAN+rVV10": "275 to 400 °C", "optB88-vdW": "325 to 400 °C", "RPBE": "none"}}}